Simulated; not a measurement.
{"formula": "BaCaCdBr6", "space_group": "P-31c", "property": "band gap", "method": {"name": "HSE06, without phonons or spin–orbit coupling, but for the values that name the coupling", "program": "dft"}, "notes": ["The change that spin–orbit coupling makes to the gap is from HSE06 made self-consistent with it."], "values": {"band_gap_eV": 4.87, "gap_type": "direct", "valence_top_at": "Γ", "conduction_bottom_at": "Γ", "least_direct_gap_eV": 4.87, "band_gap_with_spin_orbit_eV": 4.72, "least_direct_gap_with_spin_orbit_eV": 4.72}, "structure": {"cell": {"a": 7.269, "c": 13.702}, "sites": [["Ba", "2b", 0, 0, 0], ["Ca", "2c", "1/3", "2/3", 0.25], ["Cd", "2d", "2/3", "1/3", 0.25], ["Br", "12i", 0.0106, 0.3706, 0.6317]], "relaxed_in": "r²SCAN+rVV10", "starting_structure": "a calculated one from the Alexandria database"}, "ground_state": {"method": "r²SCAN+rVV10", "program": "dft", "energy_above_hull_meV_per_atom": 54, "band_gap_eV": 4.2, "magnetic_order": "none"}, "notes_on_the_results": {"on_the_method": {"known_error": "In our tests on ten ionic halides to which it gave 4 to 6 eV, HSE06 was 1.1 to 2.6 eV narrower than the measured band gap."}}, "run_times": {"this_property": ["HSE06 single point with band energies (18 atoms, 12 k-points, bands at 3 k-points): 41 s on 16 vCPUs (Intel Xeon).", "r²SCAN+SOC single point with band energies (18 atoms, 12 k-points, with a search for the band edges over many further k-points): 20 s on 16 vCPUs (AMD EPYC).", "HSE06+SOC single point (18 atoms, 12 k-points): 2.3 min on 16 vCPUs (Intel Xeon).", "r²SCAN single point, 2 runs (18 atoms): 17 s (32 k-points) and 26 s (75 k-points) on 4 vCPUs (Intel Xeon).", "r²SCAN single point with band energies, 2 runs (18 atoms, 32 k-points): 5 s (bands at 15 k-points) and 11 s (bands at 29 k-points) on 16 vCPUs.", "Together these used 60 vCPU-minutes."]}}